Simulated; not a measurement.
{"formula": "Nb9Ni4Ge", "space_group": "I4/mcm", "property": "surface energy and work function", "of": {"face": "(1 0 0)", "termination": "half a plane of NbGe, with Nb at 0.92 Å beneath it as cut"}, "method": {"name": "r²SCAN on a slab", "program": "dft", "known_error": "In our r²SCAN tests, work functions were 0.2 eV too low on average and up to 0.7 (37 faces of 16 crystals), and five elements' mean surface energies within 21% of measurement; compounds' are untested."}, "notes": ["The slab has no spin, so any moment that Ni would take up at the face is left out.", "The surface stress is rough: in our test on one face of a metal, it went from 0.8 to 1.9 N/m with the mesh and the thickness.", "The cut leaves half of one plane on each side, and a face that ends in a whole plane can have very different values.", "The cut breaks 39.3 Nb–Nb (2.52 to 3.44 Å), 12.1 Nb–Ge (2.74 Å), 12.1 Nb–Ni (2.73 to 2.82 Å) and 3.0 Ge–Ge (2.52 Å) bonds per nm², for the two new faces together.", "The slab is bare and stoichiometric. A learned potential (PET-OMat) chose its cut and starting positions, from which r²SCAN relaxed it. A reconstruction may have been missed, and no other thickness was tried."], "structure": {"cell": {"a": 13.134, "c": 5.042}, "sites": [["Nb", "4b", 0, 0.5, 0.25], ["Nb", "16k", 0.0698, 0.2934, 0], ["Nb", "16k", 0.085, 0.8353, 0], ["Ni", "8e", 0.25, 0.25, 0.25], ["Ni", "8h", 0.1306, 0.6306, 0], ["Ge", "4a", 0, 0, 0.25]], "relaxed_in": "r²SCAN", "starting_structure": "a calculated one from the Materials Project", "slab": {"atoms": 56, "thickness_A": 13.1, "surface_cell": {"a": 5.04, "b": 13.13, "gamma": 90.0}}}, "values": {"surface_energy_J_per_m2": 2.72, "work_function_eV": 4.0, "tensile_surface_stress_averaged_over_directions_N_per_m": 3.1, "outer_atoms_move_out_from_slab_middle_A": {"Nb": -0.57, "Ge": -0.1}}, "ground_state": {"method": "r²SCAN", "program": "dft", "energy_above_hull_meV_per_atom": 20, "magnetic_order": "none"}, "notes_on_the_results": {"notes": ["Another cut of this face gives 2.71 J/m², as the mean of its two sides.", "Another cut of this face gives 2.73 J/m², as the mean of its two sides."]}, "run_times": {"this_property": ["The learned potential PET-OMat, first guess at the structure, which DFT may not use (28 atoms): 14 s on 4 vCPUs (Intel Xeon).", "The learned potential PET-OMat, screening and relaxations of candidate slabs, 3 runs (at most 112 atoms): from 58 s (1 face) to 3.3 min (9 faces) on 16 vCPUs (Intel Xeon), summing to 6.6 min.", "r²SCAN relaxation in a fixed cell, 6 runs (cell with vacuum): from 60 s (56 atoms, 24 k-points, 5 steps) to 5.1 min (84 atoms, 16 k-points, 6 steps) on 16 vCPUs (AMD EPYC), summing to 19 min.", "r²SCAN single point, 10 runs: from 74 s (28 atoms, 504 k-points) to 6.1 min (84 atoms, 36 k-points, cell with vacuum) on 16 vCPUs, summing to 32 min.", "Together these used 15 vCPU-hours.", "These runs were for 6 cuts of its faces together."]}}